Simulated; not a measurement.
{"formula": "AgZnAl6", "space_group": "Amm2", "property": "orbital make-up of the electronic states", "method": {"name": "r²SCAN, with Löwdin's projections of the states", "program": "our DFT code", "known_error": "In our tests on 61 crystals, our DFT code and VASP agreed within 0.05 eV on a centre and 1 point on a share nine times in ten, but another choice of orbitals often changes a share by 10 to 60% of itself, and typically moves a centre by 0.1 eV, or by 0.3 for an early metal's d and 0.7 for a metal's p."}, "notes": ["Our DFT code projects the states on free atoms' orbitals, made orthogonal by Löwdin's method, and our own script averages over energy, so counts and shares are approximate.", "A shell's centre is the mean energy of the middle 80% of its filled states, over all its element's atoms, and its marks are the means around their 10% and 90% points. Its count includes its share of the bonds, so a formally empty shell has one too.", "In our tests against measurement (in arXiv:1505.05245 and arXiv:2007.11150), r²SCAN put the d states of Zn and Cd 1.6 to 3.2 eV too high.", "Energies are from the Fermi level, and states are counted down to −12 eV, or −17 for Zn 3d and Al 3p. A shell may have gaps between its marks, so its centre is a mean and needn't be a level. Weight in a distant band can pull a mark far out, and the centre too.", "Densities of states are of both spins, and are converged to about 5%, except beside narrow peaks and in dips. Those at the Fermi level are averaged over about 0.1 eV, so beside a steep edge they take in its tail.", "The rest of the states lies in shells that aren't named, such as most elements' outer s, or in no orbital, as between the atoms. Most metals' empty p shells aren't projected on, so their neighbours' counts and shares take in part of that weight."], "values": {"filled_shells": {"Ag 4d": {"electrons_per_atom": 9.7, "centre_eV": -6.05, "lower_mark_eV": -6.9, "upper_mark_eV": -4.4}, "Zn 3d": {"electrons_per_atom": 9.9, "centre_eV": -8.0, "lower_mark_eV": -8.2, "upper_mark_eV": -7.5}, "Al 3p": {"electrons_per_atom": 2.2, "centre_eV": -4.5, "lower_mark_eV": -8.9, "upper_mark_eV": -0.9}}, "states_at_the_fermi_level_per_eV_per_atom": 0.36, "mean_states_per_eV_per_atom_in_ranges_from_the_fermi_level": {"−1.5 to 0 eV": 0.33, "−0.3 to 0 eV": 0.34, "0 to 0.3 eV": 0.37, "0 to 1.5 eV": 0.36}, "shares_at_the_fermi_level_percent": {"Al 3p": 58, "Ag 4d": 3, "Zn 3d": 1, "the rest": 38}, "states_at_the_fermi_level_per_eV_per_atom_of_its_element": {"Ag 4d": 0.083, "Zn 3d": 0.016, "Al 3p": 0.28}}, "structure": {"cell": {"a": 4.051, "b": 7.935, "c": 7.985}, "sites": [["Ag", "2a", 0, 0, 0], ["Zn", "2b", 0.5, 0, 0.2576], ["Al", "2a", 0, 0, 0.5006], ["Al", "2b", 0.5, 0, 0.7473], ["Al", "4d", 0, 0.2477, 0.2504], ["Al", "4e", 0.5, 0.248, 0.5003]], "relaxed_in": "r²SCAN", "starting_structure": "a calculated one from the Alexandria database"}, "ground_state": {"method": "r²SCAN", "program": "our DFT code", "energy_above_hull_meV_per_atom": 58, "magnetic_order": "none"}, "notes_on_the_results": {"notes": ["Within 1.5 eV of the Fermi level the density of states, per eV and atom and averaged over about 0.1 eV, is highest (0.38) at +1.20 eV. Within 1.5 eV of the Fermi level it is lowest (0.26) at the lower end of that range."]}, "run_times": {"this_property": ["Our DFT code, r²SCAN single point with density of states (8 atoms, 441 k-points, 2,304-point k-mesh for the density of states): 21 s on 16 vCPUs (Intel Xeon)."]}}